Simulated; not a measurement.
{"formula": "AcNp2F11", "space_group": "Ibam", "property": "electric field gradients and quadrupole couplings", "method": {"name": "r²SCAN+U (U = 1 eV on Np)", "program": "dft", "known_error": "In our tests on 74 crystals, none a known magnet or with a U, 83 quadrupole couplings lay typically 10% from the measured ones, but small ones can be far off, and in four salts with nearly degenerate d orbitals Fe's Mössbauer splittings were mostly 1.6 to 3 times too large."}, "notes": ["The gradients are for atoms at rest. Vzz is the tensor's principal value of largest size. A site's number counts its element's sites in the structure's order.", "Spin–orbit coupling is left out, which can move the gradients at and beside Np. In our tests it moved some heavy elements' by next to nothing, and Bi's in Bi₂Se₃ by over half.", "We haven't compared a gradient at Ac with measurement, so the known error doesn't cover it.", "The gradients are those of the magnetic state, whose order, uneven filling of the orbitals or slight distortion can give a site a gradient or an asymmetry that the structure's symmetry forbids. Where it makes a site's atoms differ, the largest is given.", "The remaining notes are on the crystal's structure and ground state.", "The ground state's moments on neptunium are the spins alone, without the orbital moments that spin–orbit coupling brings. The real moments on neptunium, and their order, may be quite different, or they may vanish.", "With spin–orbit coupling a gap in r²SCAN+U is usually too narrow, so it needn't be nearer the real one than the gap without.", "r²SCAN+U can choose the wrong magnetic order, or give one to a crystal that really has none."], "caution": "The crystal's structure or ground state is in some doubt; see the notes after the results.", "values": {"sites": {"Ac": {"Vzz_1e21_V_per_m2": 17.2, "asymmetry": 0.39, "Vzz_axis": "along c"}, "Np": {"Vzz_1e21_V_per_m2": null}, "F1": {"Vzz_1e21_V_per_m2": 6.95, "asymmetry": 0.3}, "F2": {"Vzz_1e21_V_per_m2": 7.22, "asymmetry": 0.0}, "F3": {"Vzz_1e21_V_per_m2": 5.27, "asymmetry": 0.4}, "F4": {"Vzz_1e21_V_per_m2": 5.23, "asymmetry": 0.28}}}, "structure": {"cell": {"a": 8.465, "b": 10.636, "c": 11.789}, "sites": [["Ac", "4a", 0, 0, 0.25], ["Np", "8j", 0.1454, 0.3202, 0], ["F", "4d", 0.5, 0, 0], ["F", "8j", 0.13, 0.7187, 0], ["F", "16k", 0.0922, 0.1866, 0.137], ["F", "16k", 0.2285, 0.0707, 0.3709]], "relaxed_in": "r²SCAN+U (U = 1 eV on Np)", "starting_structure": "a calculated one from the Alexandria database"}, "ground_state": {"method": "r²SCAN+U", "program": "dft", "energy_above_hull_meV_per_atom": 41, "magnetic_order": "antiferromagnetic", "kind_of_order_is_decided_in_this_method": false}, "notes_on_the_results": {"notes": ["In 10²¹ V/m², Vzz comes out as −17.2 (asymmetry 0.61) at Np. That isn't given as a value, since the f shell may be partly filled, and this calculation can't be relied on for which of its orbitals are filled.", "The remaining notes are on the crystal's structure and ground state.", "The magnetic order is undecided, since the lowest states are too close to rank with confidence.", "The gap depends on the order: in r²SCAN+U and on the same k-points, another state, with a net moment of 3.0 μB per formula unit, has a gap that is 0.13 eV narrower.", "The electrons with a U may settle in several states, and this is the lowest that a search found in this cell."]}, "run_times": {"this_property": ["r²SCAN+U single point with electric field gradients (28 atoms, 96 k-points, spin-polarised): 3.5 min on 16 vCPUs (Intel Xeon)."]}}